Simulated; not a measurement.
{"formula": "BaZnO2", "space_group": "Pnma", "property": "dielectric response", "method": {"name": "r²SCAN perturbation theory, at 0 K", "program": "dft", "known_error": "In our tests against measurements, in r²SCAN, electronic permittivities of main-group and closed-shell compounds were typically 4% too high (65 crystals), and static ones under 20 were 4% off (85, mostly measured at room temperature)."}, "notes": ["The indices and the reflectance, at normal incidence, hold well below the gap and above the vibrations, and the polarisability is by Clausius and Mossotti's relation. A single permittivity is a mean over directions, and the single index and the reflectance follow from the mean electronic permittivity. The principal indices are listed lowest first, and the birefringence is their spread.", "Tensors have x along a and y in the plane of a and b, and a Born tensor is that of the atom at its site's listed position, with a row for each direction of the field. An element's sites are numbered in the structure's order.", "The listed frequencies are harmonic, at Γ and transverse, with each degenerate set given once. Stability away from Γ wasn't calculated.", "The remaining notes are on the crystal's structure and ground state.", "The gap in r²SCAN is typically 20 to 30% too narrow, by our tests."], "caution": "The crystal's structure or ground state is in some doubt; see the notes after the results.", "structure": {"cell": {"a": 6.021, "b": 3.486, "c": 12.434}, "sites": [["Ba", "4c", 0.0722, 0.25, 0.1576], ["Zn", "4c", 0.3946, 0.25, 0.9286], ["O", "4c", 0.2012, 0.25, 0.5129], ["O", "4c", 0.2497, 0.25, 0.7954]], "relaxed_in": "r²SCAN", "starting_structure": "a calculated one from the Alexandria database"}, "values": {"static_permittivity": 13.9, "electronic_permittivity": 3.96, "ionic_permittivity": 9.92, "refractive_index": 1.99, "principal_refractive_indices": [1.957, 1.974, 2.034], "birefringence": 0.076, "reflectance_below_the_gap": 0.109, "electronic_polarisability_Å3_per_formula_unit": 7.73, "static_permittivity_tensor": [[12.5, 0, 0], [0, 18.2, 0], [0, 0, 10.9]], "electronic_permittivity_tensor": [[3.9, 0, 0], [0, 4.14, 0], [0, 0, 3.83]], "born_charges_e": [{"site": "Ba", "mean": 2.71, "tensor": [[2.77, 0, -0.05], [0, 2.91, 0], [0.15, 0, 2.46]]}, {"site": "Zn", "mean": 1.84, "tensor": [[1.61, 0, 0.4], [0, 2.01, 0], [0.38, 0, 1.9]]}, {"site": "O1", "mean": -2.25, "tensor": [[-2.16, 0, -0.08], [0, -2.56, 0], [-0.09, 0, -2.02]]}, {"site": "O2", "mean": -2.3, "tensor": [[-2.21, 0, 0.23], [0, -2.36, 0], [0.1, 0, -2.34]]}], "infrared_active_frequencies_cm-1": [73, 87, 98, 114, 136, 138, 154, 220, 249, 270, 289, 349, 390, 420, 457, 554, 555], "permittivity_that_each_adds": [0.03, 0.18, 0.54, 0.0, 1.04, 0.54, 0.0, 4.38, 1.16, 0.11, 0.95, 0.55, 0.04, 0.17, 0.05, 0.14, 0.04], "other_optical_frequencies_cm-1": [50, 54, 58, 70, 78, 86, 98, 117, 130, 141, 142, 149, 204, 213, 220, 224, 233, 238, 269, 298, 302, 321, 322, 381, 462, 473, 557, 603], "highest_polar_longitudinal_frequency_cm-1": 602}, "ground_state": {"method": "r²SCAN", "program": "dft", "energy_above_hull_meV_per_atom": 42, "magnetic_order": "none"}, "notes_on_the_results": {"notes": ["Of the 9.92 that the ions add to the mean permittivity, 4.38 comes from the vibration at 220 cm⁻¹ (kinetic energy 86% O), 1.16 from that at 249 cm⁻¹ (95% O) and 1.04 from that at 136 cm⁻¹ (42% Ba, 41% Zn and 17% O). The lowest vibration that adds 0.1 or more is at 87 cm⁻¹ (60% Zn and 35% Ba), and adds 0.18. The polar vibrations' mean frequency, weighted by what each adds and taken over inverse squares, is 184 cm⁻¹.", "The lowest optical vibration's kinetic energy is 78% Ba and 14% Zn, and the highest one's 86% O and 13% Zn.", "The structure's symmetry forbids piezoelectricity.", "The remaining notes are on the crystal's structure and ground state.", "The crystal lies 42 meV per atom above another structure of this formula, a measured one (COD 1540010) in space group P3_121."]}, "run_times": {"this_property": ["r²SCAN DFPT Γ-point phonons, permittivity and Born charges with their ground state (16 atoms, 64 k-points, further k-points of its own for the field's response): 44 s on 16 vCPUs (AMD EPYC)."]}}